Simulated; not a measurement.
{"formula": "AgAuCl4", "space_group": "C2/c", "property": "band gap", "method": {"name": "HSE06, without phonons or spin–orbit coupling, but for the values that name the coupling", "program": "dft", "known_error": "In our one test on a compound with trivalent Cu, Ag or Au, the mixed-valent AgO, HSE06's gap was a few tenths of an eV narrower than the measured one, though it often overstates other metals' gaps between d levels."}, "notes": ["The change that spin–orbit coupling makes to the gap is from HSE06 made self-consistent with it.", "Coordinates of k are in the reciprocal axes of the conventional cell."], "structure": {"cell": {"a": 12.405, "b": 4.024, "c": 13.041, "beta": 117.84}, "sites": [["Ag", "4e", 0, 0.4836, 0.25], ["Au", "4a", 0, 0, 0], ["Cl", "8f", 0.1206, 0.016, 0.4087], ["Cl", "8f", 0.1404, 0.3197, 0.6502]], "relaxed_in": "r²SCAN+rVV10", "starting_structure": "a measured one from the Crystallography Open Database"}, "values": {"band_gap_eV": 1.78, "gap_type": "direct", "valence_top_at": "zone-boundary point k = (1, 0, 0)", "conduction_bottom_at": "zone-boundary point k = (1, 0, 0)", "least_direct_gap_eV": 1.78, "band_gap_with_spin_orbit_eV": 1.83, "least_direct_gap_with_spin_orbit_eV": 1.83}, "ground_state": {"method": "r²SCAN+rVV10", "program": "dft", "energy_above_hull_meV_per_atom": 0, "band_gap_eV": 0.71, "band_gap_with_spin_orbit_eV": 0.74, "magnetic_order": "none"}, "notes_on_the_results": {"notes": ["In hindsight, the test on AgO probably shows no error of HSE06's."]}, "run_times": {"this_property": ["HSE06 single point with band energies, 2 runs (12 atoms): 20 s (25 k-points, bands at 1 k-point) and 38 s (64 k-points, bands at 4 k-points) on 16 vCPUs (AMD EPYC).", "HSE06+SOC single point with band energies (12 atoms, 25 k-points, bands at 1 k-point): 92 s on 32 vCPUs (AMD EPYC).", "Together these used 65 vCPU-minutes."]}}